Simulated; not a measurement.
{"property": "formation energy and charge levels of a defect in a 2D semiconductor or insulator", "host": "monolayer BiOCl (matlockite type)", "formula": "BiOCl", "defect": "Se on a site of O", "symbol": "Se_O", "series": ["Atoms on a site of O, in monolayer BiOCl, with what is put in changing", "Monolayers with Se on the site of an anion, with the host changing"], "method": "Plane-wave PAW DFT in our DFT code, on a free-standing monolayer that repeats only in its plane, with no symmetry and no vibrations. r²SCAN+rVV10 made 74 rough relaxations in a cell of 54 sites at one k-point, from different sites, remade bonds, random moves and net spins, and from the lowest neutral shapes among 120 relaxations in a learned potential. The search had no starts from the learned potential PET-MAD. In 3,051 other cases its starts gave a neutral form over 0.1 eV (4% of a typical gap) below the other first starts' in 1.0%, and such a form of another defect in 2.4%. That test covered only neutral states. r²SCAN+rVV10 relaxed the lowest few at each charge in the main cell of 150 sites at Γ, and HSE06, which has no dispersion here, relaxed the lowest few of those, and each charge's shape at the next. r²SCAN+rVV10 also tried HSE06's lowest. rev-vdW-DF2 relaxed only r²SCAN+rVV10's lowest, or failing that HSE06's. Each of these three functionals has its own lattice, which is held. Forces were brought under 0.025 eV/Å. The charges from −2 to +2 were tried. The screened hybrid is a single point on HSE06's structure. It is r²SCAN with a share of exact exchange that follows the sheet's calculated screening, from 16% at short range to 100% at long range. Spin–orbit coupling is only in the values that name it, which are single points with any moment along the normal. Each listed charge's lowest state in the main cell was tested by our DFT code's search for lower electronic states. A charged cell is corrected to a lone defect by our own form of the dielectric-slab correction (after Komsa and others, Phys. Rev. X 4, 031044), with r²SCAN+rVV10's static polarisabilities and the far atoms' potentials.", "lab_check_and_known_error": "This kind missed its lab check for levels, sites and ionisation energies, and passed it for the type of doping. The levels were measured by tunnelling in Mo and W dichalcogenides on substrates, while these sheets are free, and are themselves uncertain by 0.1 to 0.35 eV. With spin–orbit shifts added, HSE06's one-electron levels missed 21 measured depths by 0.30 eV on average (14% of the gap, against a mark of 10%), mostly by being shallower, and ordered 87% of clearly different pairs rightly. Its charge transition levels missed 12 by 0.29 eV (15%), the screened hybrid's by 0.27 (14%), and both ordered only 55% rightly. HSE06 had the measured type of doping in 24 of 26 cases, and the site, shape or spin in 10 of 14, some of them measured on thicker crystals, and two hosts' ionisation energies missed by 3% on average. Before doubtful measurements were set aside those were 25 of 29, 10 of 15 and, for three hosts, 6%. No formation energy was checked against a measurement. In r²SCAN+rVV10, and mostly in Mo and W dichalcogenides, a cell about twice as large moved formation energies and levels by 0.02 eV on average (under 1% of the mean energy or gap), though a shallow carrier's can move by 0.2. In that functional VASP repeated 49 formation energies to 0.02 eV on average (0.7% of their mean size), and 99 levels to under 0.01 eV (0.3% of the gap). In 59 cases from across this kind, a search with three times the starts found an HSE06 state that was over 0.1 eV lower (4% of a typical gap) at 10 of 195 charges, by up to 0.85 eV, though at none in a Mo or W dichalcogenide.", "definitions": "A defect counts as named while its guests stay near their sites and no other atom leaves its own by most of a bond. Other defects of the same atoms, such as swaps, weren't searched in full. Charge transition levels are thermodynamic, between the lowest shapes and spins found at each charge, and include the weakly screened energy of charging a sheet in vacuum. Of the band gaps, only the screened hybrid's and G₀W₀'s have that energy too, so a level just beyond another method's edge (a negative depth) can be inside a free sheet's gap. The screened hybrid's depths can be a few tenths of an eV too large, as its gap is mostly wider than G₀W₀'s and lacks spin–orbit coupling. A substrate or a dielectric would narrow the gap, and make donors and acceptors shallower. A carrier spreads over the cell if its mean weight on the outer half of the atoms is over 60% of that on all. A charge that is only such a carrier isn't counted, and a method that doesn't hold a charge has no value for its levels. A defect that is positive at mid-gap acts as a donor, and one that is negative as an acceptor, while a neutral one may still be a deep trap. There two charges are given where a level lies within 0.1 eV, and a neutral defect's spread carrier counts as given up. The screening length is 2π times the in-plane polarisability. One-electron levels are Kohn–Sham eigenvalues above that method's valence band, aligned by the far atoms with no charge correction. They're among the ten bands on either side of the last filled one, less those that spread over the cell. Without spin or spin–orbit coupling each holds two electrons. HSE06's solid reservoirs have r²SCAN+rVV10's cells, which are scaled to its own minimum unless they hold layers, chains or molecules. In a limit that is rich in one of the host's elements, the monolayer sets the other's, and no further compound is considered. A method in which the monolayer is unstable against its elements has no such limits. Heights count from the bent sheet, and nearest atoms are in Å from the defect's middle, with z along the normal. Moments are Hirshfeld's. A small v is a vacancy.", "notes": ["The charge +3 wasn't tried, and may be stable too.", "In HSE06 the charge -2 is stable over less than 0.15 eV, which is within the method's error."], "host_values": {"lattice_constants_Å": {"HSE06": [3.855], "r²SCAN+rVV10": [3.851], "rev-vdW-DF2": [3.877]}, "bonds_in_HSE06_Å": {"Bi–O": [2.3], "Bi–Cl": [3.06]}, "band_gap_eV": {"HSE06": 3.77, "screened hybrid": 4.93, "r²SCAN+rVV10": 3.2, "rev-vdW-DF2": 2.75, "r²SCAN+rVV10 with spin–orbit coupling": 2.85, "G₀W₀ from r²SCAN, on HSE06's structure": 4.82}, "valence_band_from_the_vacuum_eV": {"HSE06": -8.18, "screened hybrid": -8.81, "r²SCAN+rVV10": -7.71, "rev-vdW-DF2": -7.66, "r²SCAN+rVV10 with spin–orbit coupling": -7.74}, "static_screening_length_in_r²SCAN+rVV10_Å": 226.0, "carriers_trapped_by_the_perfect_sheet": {"about": "In the same cells and methods, the sheet with no defect was searched for a pair of holes or of electrons that traps itself, from joined atoms and broken bonds, and in HSE06 for a single carrier, from a few distortions. A positive depth means that they are lower trapped than in the band, and a negative one that the state is metastable. No barrier to trapping was calculated, and none of this was checked against a measurement.", "states": [{"carriers": "two electrons", "structure_in_HSE06": "Of the host's atoms, these have drawn together: Bi–Bi from 3.86 to 3.00 Å. Of the host's atoms, these have drawn apart: Bi–O from 2.30 to 2.90 Å and Bi–O from 2.30 to 2.91 Å.", "transition": "(0/-2)", "below_the_conduction_band_eV": {"HSE06": -0.48, "screened hybrid": 0.02, "r²SCAN+rVV10": -0.71}}, {"carriers": "a hole", "structure_in_HSE06": "No bond is made or broken. The largest moment is 0.16 μB, on Bi.", "transition": "(+1/0)", "above_the_valence_band_eV": {"HSE06": -0.05, "screened hybrid": 0.51}}, {"carriers": "two holes", "structure_in_HSE06": "One O lies 1.30 Å sideways from a site of O, with 1 O at 1.45 Å and 2 Bi at 2.29 Å. From it, that site's other neighbours are 3 O at 3.00 (×2) and 3.87 Å and 2 Bi at 3.45 Å.", "transition": "(+2/0)", "above_the_valence_band_eV": {"HSE06": 0.07, "screened hybrid": 0.5, "r²SCAN+rVV10": -0.53}}]}, "formation_energy_eV_per_formula_unit": {"HSE06": -3.67, "r²SCAN+rVV10": -4.31, "rev-vdW-DF2": -4.11}}, "formation_energy_when_neutral_eV": {"from solid Se (P3_121) and O₂ gas": {"HSE06": 3.77, "r²SCAN+rVV10": 4.42, "rev-vdW-DF2": 4.29}}, "charge_with_the_Fermi_level_at_mid_gap": {"HSE06": "0", "screened hybrid": "0", "r²SCAN+rVV10": "0", "rev-vdW-DF2": "0"}, "charges_stable_within_the_gap": {"HSE06": [2, 0, -1, -2], "screened hybrid": [2, 0, -1, -2]}, "charge_transition_levels": [{"transition": "(+2/+1)", "caution": "Some of these results are doubtful; see the notes after them.", "from_the_vacuum_eV": {"HSE06": -6.51, "screened hybrid": -6.72, "r²SCAN+rVV10": -6.54, "rev-vdW-DF2": -6.48, "r²SCAN+rVV10 with spin–orbit coupling": -6.62}, "above_the_valence_band_eV": {"HSE06": 1.67, "screened hybrid": 2.09, "r²SCAN+rVV10": 1.17, "rev-vdW-DF2": 1.18, "r²SCAN+rVV10 with spin–orbit coupling": 1.11}, "below_the_conduction_band_eV": {"HSE06": 2.1, "screened hybrid": 2.84, "r²SCAN+rVV10": 2.03, "rev-vdW-DF2": 1.58, "r²SCAN+rVV10 with spin–orbit coupling": 1.73}, "notes_on_the_results": {"caution": ["At the charge +2 the same atoms were 0.5 eV lower as another defect, in r²SCAN+rVV10's rough search, which isn't counted. In HSE06 the charge +1 is never the lowest (negative U)."]}}, {"transition": "(+1/0)", "from_the_vacuum_eV": {"HSE06": -7.36, "screened hybrid": -7.41, "r²SCAN+rVV10": -7.24, "rev-vdW-DF2": -7.21, "r²SCAN+rVV10 with spin–orbit coupling": -7.31}, "above_the_valence_band_eV": {"HSE06": 0.82, "screened hybrid": 1.4, "r²SCAN+rVV10": 0.47, "rev-vdW-DF2": 0.45, "r²SCAN+rVV10 with spin–orbit coupling": 0.43}, "below_the_conduction_band_eV": {"HSE06": 2.95, "screened hybrid": 3.53, "r²SCAN+rVV10": 2.73, "rev-vdW-DF2": 2.3, "r²SCAN+rVV10 with spin–orbit coupling": 2.42}, "notes_on_the_results": {"caution": ["In HSE06 the charge +1 is never the lowest (negative U)."]}}, {"transition": "(0/-1)", "from_the_vacuum_eV": {"HSE06": -4.78, "screened hybrid": -4.78, "r²SCAN+rVV10": -4.63, "rev-vdW-DF2": -4.68, "r²SCAN+rVV10 with spin–orbit coupling": -5.08}, "above_the_valence_band_eV": {"HSE06": 3.4, "screened hybrid": 4.03, "r²SCAN+rVV10": 3.08, "rev-vdW-DF2": 2.98, "r²SCAN+rVV10 with spin–orbit coupling": 2.66}, "below_the_conduction_band_eV": {"HSE06": 0.37, "screened hybrid": 0.9, "r²SCAN+rVV10": 0.12, "rev-vdW-DF2": -0.22, "r²SCAN+rVV10 with spin–orbit coupling": 0.19}}, {"transition": "(-1/-2)", "from_the_vacuum_eV": {"HSE06": -4.45, "screened hybrid": -4.41, "r²SCAN+rVV10": -4.32, "rev-vdW-DF2": -4.57, "r²SCAN+rVV10 with spin–orbit coupling": -4.56}, "above_the_valence_band_eV": {"HSE06": 3.73, "screened hybrid": 4.4, "r²SCAN+rVV10": 3.4, "rev-vdW-DF2": 3.09, "r²SCAN+rVV10 with spin–orbit coupling": 3.18}, "below_the_conduction_band_eV": {"HSE06": 0.04, "screened hybrid": 0.53, "r²SCAN+rVV10": -0.2, "rev-vdW-DF2": -0.34, "r²SCAN+rVV10 with spin–orbit coupling": -0.33}}, {"transition": "(+2/0)", "caution": "Some of these results are doubtful; see the notes after them.", "from_the_vacuum_eV": {"HSE06": -6.93, "screened hybrid": -7.06, "r²SCAN+rVV10": -6.89, "rev-vdW-DF2": -6.85, "r²SCAN+rVV10 with spin–orbit coupling": -6.97}, "above_the_valence_band_eV": {"HSE06": 1.25, "screened hybrid": 1.74, "r²SCAN+rVV10": 0.82, "rev-vdW-DF2": 0.81, "r²SCAN+rVV10 with spin–orbit coupling": 0.77}, "below_the_conduction_band_eV": {"HSE06": 2.52, "screened hybrid": 3.19, "r²SCAN+rVV10": 2.38, "rev-vdW-DF2": 1.94, "r²SCAN+rVV10 with spin–orbit coupling": 2.08}, "notes_on_the_results": {"caution": ["At the charge +2 the same atoms were 0.5 eV lower as another defect, in r²SCAN+rVV10's rough search, which isn't counted."]}}], "agreement_of_the_methods": "HSE06, r²SCAN+rVV10 and rev-vdW-DF2 agree on the sign of the formation energy from the elements, and span 0.65 eV, or 15% of the largest. HSE06, screened hybrid, r²SCAN+rVV10 and rev-vdW-DF2 agree on its charge at mid-gap. From the vacuum, the 4 functionals' (+2/+1) levels span 0.24 eV, or 6% of HSE06's gap. From the vacuum, the 4 functionals' (+1/0) levels span 0.20 eV, or 5% of HSE06's gap. From the vacuum, the 4 functionals' (0/-1) levels span 0.15 eV, or 4% of HSE06's gap. From the vacuum, the 4 functionals' (-1/-2) levels span 0.25 eV, or 7% of HSE06's gap. From the vacuum, the 4 functionals' (+2/0) levels span 0.21 eV, or 6% of HSE06's gap.", "states": [{"charge": 2, "method": "HSE06", "net_spin_μB": 0, "structure": "One Se lies 0.28 Å along the normal and 0.72 Å sideways from a site of O, with 1 O at 1.82 Å and 4 Bi at 2.69, 2.94, 2.97 and 3.03 Å. From it, that site's other neighbours are 3 O at 2.93, 3.16 and 3.31 Å. Of the host's atoms, these have drawn together: Bi–Cl from 3.06 to 2.66 Å, Bi–Cl from 3.06 to 2.68 Å, Bi–Cl from 3.06 to 2.69 Å and Bi–Cl from 3.06 to 2.70 Å. Of the host's atoms, these have drawn apart: Bi–Cl from 3.06 to 3.57 Å, Bi–Cl from 3.06 to 4.02 Å, Bi–O from 2.30 to 3.04 Å and Bi–O from 2.30 to 3.40 Å. The sheet bends by 0.1 Å across the cell.", "Bader_charges_e": ["Se +0.07"], "one_electron_levels_in_the_gap_eV": {"HSE06": ["0.30: filled, 36% on Cl, 24% on Se, 21% on O, 19% on Bi", "0.77: filled, 42% on Se, 28% on Cl, 17% on O, 12% on Bi", "3.53: empty, 35% on Bi, 25% on O, 22% on Se, 18% on Cl"], "r²SCAN+rVV10 with spin–orbit coupling": ["0.21 (×2): filled", "0.67 (×2): filled", "2.36 (×2): empty"]}, "charge_correction_eV": 2.19, "nearest_atoms": ["Se 0.00 0.00 -0.30", "O -0.91 1.50 0.18", "Bi 0.73 -2.40 1.41", "Bi 2.74 -0.05 -1.38", "O 2.44 -2.20 0.02", "Bi -1.82 -0.89 -2.06", "O 2.66 1.68 0.07", "Bi 0.83 2.04 1.69", "O -1.64 -2.43 -0.50", "Cl 2.43 -0.46 2.66", "O -3.25 -0.36 -0.29", "Cl 0.97 1.92 -2.79", "Cl -1.51 -0.48 2.63", "Cl 0.50 -2.26 -2.78", "O 0.76 3.62 0.19", "Bi -3.23 1.38 1.15", "O 0.55 -4.20 -0.03", "O 4.51 -0.28 -0.02", "Bi -1.22 3.61 -1.26", "Bi -3.23 -2.33 1.02", "Cl -3.11 1.68 -2.72", "Bi 2.52 -4.13 -1.25", "Bi 4.49 -2.20 1.21", "Bi 2.60 3.62 -1.18", "O -3.09 3.43 -0.02", "Bi 4.62 1.65 1.28", "Bi -1.35 -4.41 -1.38"], "next_states_found": [{"higher_by_eV": {"HSE06": 0.5}, "net_spin_μB": 0, "structure": "One Se lies 0.57 Å along the normal and 0.63 Å sideways from a site of O, with 1 Cl at 2.21 Å and 3 Bi at 2.76, 2.88 and 2.92 Å. From it, that site's other neighbours are 4 O at 2.81, 2.87, 3.16 and 3.42 Å and 1 Bi at 3.28 Å. Of the host's atoms, these have drawn together: Bi–Cl from 3.06 to 2.61 Å, Bi–Cl from 3.06 to 2.63 Å and Bi–Cl from 3.06 to 2.66 Å. Of the host's atoms, these have drawn apart: Bi–Cl from 3.06 to 3.66 Å, Bi–Cl from 3.06 to 3.67 Å, Bi–O from 2.30 to 2.80 Å, Bi–O from 2.30 to 3.17 Å and Bi–O from 2.30 to 3.85 Å. The sheet bends by 0.1 Å across the cell."}]}, {"charge": 1, "method": "HSE06", "net_spin_μB": 1, "structure": "One Se lies 0.21 Å along the normal and 0.34 Å sideways from a site of O, with 4 Bi at 2.73, 2.78 (×2) and 2.91 Å. From it, that site's other neighbours are 4 O at 2.84, 2.87, 3.05 and 3.17 Å. Of the host's atoms, these have drawn together: Bi–Cl from 3.06 to 2.67 Å and Bi–Cl from 3.06 to 2.71 Å. Of the host's atoms, these have drawn apart: Bi–Cl from 3.06 to 3.57 Å, Bi–O from 2.30 to 2.83 Å, Bi–O from 2.30 to 3.21 Å and Bi–O from 2.30 to 3.45 Å.", "largest_moments_μB": ["Se 0.48", "Cl 0.24", "Bi 0.09"], "Bader_charges_e": ["Se -0.41"], "one_electron_levels_in_the_gap_eV": {"HSE06": ["0.22: up, filled, 38% on Cl, 24% on Se, 19% on Bi, 19% on O", "0.27: up, filled, 32% on Cl, 30% on Se, 21% on O, 17% on Bi", "0.41: up, filled, 41% on Cl, 37% on Se, 12% on Bi, 10% on O", "0.31: down, filled, 36% on Cl, 29% on Se, 19% on Bi, 17% on O", "0.39: down, filled, 33% on Se, 30% on Cl, 20% on O, 17% on Bi", "1.91: down, empty, 42% on Se, 36% on Cl, 15% on Bi, 7% on O"], "r²SCAN+rVV10 with spin–orbit coupling": ["0.13 (×2): filled", "0.25: filled", "0.29: filled", "0.33: filled", "1.04: empty"]}, "charge_correction_eV": 0.57, "nearest_atoms": ["Se 0.00 0.00 -0.24", "Bi 0.35 2.46 1.28", "Bi -2.16 0.68 -1.75", "Bi -0.17 -1.97 1.71", "Bi 2.46 0.20 -1.52", "Cl 0.15 -1.58 -2.56", "O -1.89 -2.02 0.38", "O 2.12 2.35 -0.04", "O 2.38 -1.61 -0.22", "O -2.00 2.30 -0.29", "Cl 2.06 0.40 2.53", "Cl -1.85 0.19 2.63", "Cl -0.09 2.32 -2.83", "O 0.22 -3.57 0.15", "O -3.74 0.26 -0.13", "O 0.12 4.19 -0.07", "O 4.10 0.38 -0.08", "Bi -1.84 -3.59 -1.11", "Bi 2.07 -3.58 -1.17", "Bi -3.84 -1.60 1.25", "Bi -3.72 2.25 1.12", "Bi 4.02 -1.63 1.21", "Bi 4.07 2.25 1.18", "Bi 2.12 4.22 -1.31", "Bi -1.80 4.28 -1.34"], "next_states_found": [{"higher_by_eV": {"HSE06": 0.08}, "net_spin_μB": 1, "structure": "One Se lies 0.11 Å along the normal and 0.20 Å sideways from a site of O, with 4 Bi at 2.74, 2.79 and 2.81 (×2) Å. From it, that site's other neighbours are 4 O at 2.63, 2.95, 2.97 and 3.05 Å. Of the host's atoms, these have drawn together: Bi–Cl from 3.06 to 2.66 Å, Bi–Cl from 3.06 to 2.70 Å (×2) and Bi–Cl from 3.06 to 2.71 Å. Of the host's atoms, these have drawn apart: Bi–Cl from 3.06 to 3.59 Å, Bi–Cl from 3.06 to 3.72 Å, Bi–O from 2.30 to 2.89 Å, Bi–O from 2.30 to 2.96 Å and Bi–O from 2.30 to 3.11 Å, among others."}]}, {"charge": 0, "method": "HSE06", "net_spin_μB": 0, "structure": "One Se lies on a site of O, with 4 Bi at 2.72 Å. From it, that site's other neighbours are 4 O at 2.98 Å. Of the host's atoms, these have drawn apart: Bi–Cl from 3.06 to 3.51 Å, Bi–Cl from 3.06 to 3.52 Å (×3), Bi–O from 2.30 to 3.07 Å (×3) and Bi–O from 2.30 to 3.08 Å.", "Bader_charges_e": ["Se -0.68"], "one_electron_levels_in_the_gap_eV": {"HSE06": ["0.32: filled, 39% on Cl, 32% on Se, 19% on Bi, 10% on O", "0.37 (×2): filled, 32% on Se, 31% on Cl, 19% on Bi, 19% on O"], "r²SCAN+rVV10 with spin–orbit coupling": ["0.15 (×2): filled", "0.28 (×2): filled", "0.32 (×2): filled"]}, "nearest_atoms": ["Se 0.00 0.00 0.00", "Bi -0.28 -2.19 1.57", "Bi 0.29 2.20 1.57", "Bi 2.20 -0.28 -1.58", "Bi -2.19 0.29 -1.58", "O 1.99 2.20 0.22", "O -1.99 -2.20 0.22", "O 2.20 -1.99 -0.22", "O -2.20 1.99 -0.22", "Cl 2.01 0.20 2.74", "Cl 0.20 -2.01 -2.74", "Cl -0.20 2.01 -2.74", "Cl -2.01 -0.20 2.74", "O 0.06 -3.88 0.07", "O -0.06 3.89 0.07", "O 3.88 0.06 -0.07", "O -3.88 -0.06 -0.07", "Bi -1.95 -3.88 -1.18", "Bi 3.88 -1.95 1.17", "Bi -3.88 1.95 1.17", "Bi 1.95 3.89 -1.18", "Bi 1.92 -3.93 -1.24", "Bi -3.93 -1.92 1.24", "Bi 3.93 1.92 1.24", "Bi -1.92 3.93 -1.24"], "next_states_found": [{"higher_by_eV": {"HSE06": 0.29}, "net_spin_μB": 0, "structure": "One Bi lies 1.75 Å outwards and 0.35 Å sideways from a site of Bi, with 4 Cl at 2.62 (×2) and 2.85 (×2) Å and 1 Se at 2.67 Å. From it, that site's other neighbours are 3 O at 4.04 (×2) and 4.07 Å. One Se lies 0.56 Å along the normal and 0.45 Å sideways from a site of O, with 4 Bi at 2.67, 2.78 and 2.88 (×2) Å. From it, that site's other neighbours are 4 O at 2.92 (×2) and 3.15 (×2) Å. Those two sites are 2.30 Å apart. Of the host's atoms, these have drawn apart: Bi–Cl from 3.06 to 3.65 Å (×2)."}]}, {"charge": -1, "method": "HSE06", "net_spin_μB": 1, "structure": "One Bi lies 2.10 Å outwards and 0.12 Å sideways from a site of Bi, with 4 Cl at 2.67 (×2) and 2.87 (×2) Å and 1 Se at 3.19 Å. From it, that site's other neighbours are 3 O at 4.22 and 4.30 (×2) Å. One Se lies 0.47 Å along the normal and 0.42 Å sideways from a site of O, with 4 Bi at 2.71 (×3) and 3.19 Å. From it, that site's other neighbours are 4 O at 2.89 (×2) and 3.14 (×2) Å. Those two sites are 2.30 Å apart.", "largest_moments_μB": ["Bi 0.74", "Se 0.07"], "Bader_charges_e": ["Bi +1.23", "Se -0.66"], "one_electron_levels_in_the_gap_eV": {"HSE06": ["0.04: up, filled, 40% on Cl, 28% on O, 24% on Bi, 9% on Se", "0.45: up, filled, 35% on Se, 26% on O, 21% on Cl, 18% on Bi", "0.54: up, filled, 40% on Se, 21% on Cl, 20% on Bi, 19% on O", "2.24: up, filled, 67% on Bi, 17% on Cl, 12% on Se", "0.13: down, filled, 35% on Cl, 28% on Se, 21% on Bi, 16% on O", "0.47: down, filled, 35% on Se, 26% on O, 21% on Cl, 18% on Bi", "0.58: down, filled, 41% on Se, 20% on Cl, 20% on O, 19% on Bi"], "r²SCAN+rVV10 with spin–orbit coupling": ["0.35 (×2): filled", "0.45 (×2): filled", "1.78: filled", "2.50: empty"]}, "charge_correction_eV": 0.53, "nearest_atoms": ["Bi -0.42 0.00 -3.36", "Se 0.96 0.00 -0.49", "Bi 1.30 -2.02 1.29", "Bi 1.30 2.03 1.29", "Bi 3.51 0.00 -1.39", "O -2.63 0.00 0.23", "Cl 1.39 -1.95 -3.30", "Cl 1.40 1.95 -3.29", "O -0.65 2.27 0.29", "O -0.65 -2.27 0.29", "O 3.41 -1.92 -0.10", "O 3.41 1.92 -0.10", "Cl -2.46 1.93 -2.79", "Cl -2.46 -1.93 -2.78", "Cl 3.39 0.00 2.60", "Cl -0.60 0.00 2.74", "Bi -2.49 -1.89 1.34", "Bi -2.49 1.89 1.34", "Bi -4.32 0.00 -1.14", "O 1.45 3.84 -0.02", "O 1.45 -3.84 -0.02", "Bi -0.63 -3.86 -1.15", "Bi -0.63 3.86 -1.15", "O 5.32 0.00 -0.03", "Bi 5.22 -1.92 1.22", "Bi 5.22 1.92 1.22", "Bi 3.36 3.88 -1.26", "Bi 3.36 -3.88 -1.26", "O -4.42 -1.97 0.02", "O -4.41 1.97 0.02"], "next_states_found": [{"higher_by_eV": {"HSE06": 0.52}, "net_spin_μB": 1, "structure": "One Se lies 0.17 Å along the normal and 0.18 Å sideways from a site of O, with 4 Bi at 2.70, 2.73 (×2) and 2.76 Å. From it, that site's other neighbours are 4 O at 2.91, 2.99, 3.04 and 3.06 Å. Of the host's atoms, these have drawn apart: Bi–O from 2.30 to 2.83 Å, Bi–O from 2.30 to 2.95 Å, Bi–O from 2.30 to 2.97 Å, Bi–O from 2.30 to 3.22 Å and Bi–O from 2.30 to 3.59 Å."}]}, {"charge": -2, "method": "HSE06", "net_spin_μB": 0, "structure": "One Bi lies 2.56 Å from the sheet's middle plane, with 1 O at 2.17 Å, 1 Cl at 2.57 Å and 1 Bi at 3.03 Å. One Cl lies 1.24 Å outwards and 0.96 Å sideways from a site of Cl, with 1 Bi at 2.57 Å. From it, that site's other neighbours are 3 Bi at 3.21, 3.72 and 4.27 Å and 4 O at 3.31, 4.04, 4.46 and 5.01 Å. One Se lies 0.36 Å along the normal and 0.45 Å sideways from a site of O, with 3 Bi at 2.71 (×2) and 2.73 Å. From it, that site's other neighbours are 4 O at 2.91, 2.95, 3.16 and 3.20 Å. A site of Bi is empty, and around it O–O is 2.78 and 2.90 Å, against 2.73 Å in the perfect sheet. Of the host's atoms, these have drawn apart: Bi–O from 2.30 to 2.77 Å and Bi–O from 2.30 to 3.60 Å.", "Bader_charges_e": ["Bi +1.14", "Cl -0.65", "Se -0.65"], "one_electron_levels_in_the_gap_eV": {"HSE06": ["0.27: filled, 36% on Se, 28% on Cl, 18% on O, 17% on Bi", "0.42: filled, 34% on Se, 28% on Cl, 20% on Bi, 18% on O", "0.45: filled, 38% on Se, 28% on Cl, 18% on Bi, 16% on O", "1.85: filled, 66% on Bi, 16% on Cl, 16% on O"], "r²SCAN+rVV10 with spin–orbit coupling": ["0.15 (×2): filled", "0.31 (×2): filled", "0.40 (×2): filled", "1.53 (×2): filled"]}, "charge_correction_eV": 2.2, "nearest_atoms": ["Bi 0.39 -0.34 2.61", "Cl -1.70 -0.96 3.98", "Se 1.02 2.07 0.40", "O -0.91 -0.06 0.89", "Bi 3.10 2.28 -1.36", "O 1.28 -1.52 -0.02", "Bi -0.94 2.77 -1.33", "Bi 1.25 4.53 1.49", "O 3.40 0.45 -0.28", "O 3.02 4.56 0.15", "Bi 1.10 -3.08 1.54", "O -0.94 4.51 0.00", "O -0.84 -3.21 0.22", "Cl 3.26 -1.51 2.80", "Bi -2.95 0.58 1.46", "Bi -2.88 -3.32 1.35", "Cl 0.98 4.42 -2.63", "O -2.95 -1.35 0.16", "Cl 1.23 0.55 -2.71", "Cl 3.16 2.87 2.89", "Bi -0.74 -1.31 -0.87", "Cl -1.21 2.72 2.95", "Cl -4.93 -1.35 2.77", "O -2.72 2.43 0.08", "Bi 3.04 -1.47 -1.28", "Cl -0.80 -5.14 2.77", "O 4.97 2.56 0.00", "Bi 4.98 0.51 1.16", "O 1.06 6.42 0.08", "Bi 3.01 6.36 -1.16"]}], "lowest_neutral_shapes_of_the_search": [{"method": "r²SCAN+rVV10, roughly, in the small cell", "above_the_lowest_eV": 0.0, "net_spin_μB": 0, "structure": "One Se lies on a site of O, with 4 Bi at 2.69 Å. From it, that site's other neighbours are 4 O at 2.92 Å. Of the host's atoms, these have drawn apart: Bi–O from 2.30 to 2.95 Å, Bi–O from 2.30 to 2.97 Å, Bi–O from 2.30 to 3.01 Å and Bi–O from 2.30 to 3.02 Å."}, {"method": "r²SCAN+rVV10, roughly, in the small cell", "above_the_lowest_eV": 0.35, "net_spin_μB": 0, "structure": "One Bi lies 1.71 Å outwards and 0.34 Å sideways from a site of Bi, with 1 Se at 2.66 Å and 4 Cl at 2.66 (×2) and 2.81 (×2) Å. From it, that site's other neighbours are 3 O at 3.95 and 3.97 (×2) Å. One Se lies 0.56 Å along the normal and 0.45 Å sideways from a site of O, with 4 Bi at 2.66, 2.79 and 2.84 (×2) Å. From it, that site's other neighbours are 4 O at 2.88 (×2) and 3.11 (×2) Å. Those two sites are 2.31 Å apart. Of the host's atoms, these have drawn apart: Bi–Cl from 3.06 to 3.51 Å."}], "run_times": ["r²SCAN+rVV10 single point in our DFT code (54 atoms): 20 s on 4 vCPUs (AMD EPYC).", "r²SCAN+rVV10 rough relaxations of the search, up to eight in turn, in our DFT code, 17 runs (54 atoms): 54 to 1,432 s each on 4 vCPUs (AMD EPYC 9755).", "relaxations with a learned potential, and not DFT (54 atoms): 12 s on one shared H100.", "r²SCAN+rVV10 single point in our DFT code, 7 runs (150 atoms): 66 to 368 s each on 16 vCPUs (AMD EPYC, AMD EPYC 9755).", "r²SCAN+rVV10 relaxation in our DFT code, 14 runs (150 atoms): 239 to 1,136 s each on 16 vCPUs (AMD EPYC 9755, Intel Xeon 6975P-C).", "HSE06 single point in our DFT code (150 atoms): 15 s on one H200.", "HSE06 relaxation in our DFT code, 18 runs (150 atoms): 20 to 57 s each on one H100.", "HSE06 search for a lower electronic state in our DFT code, 6 runs (150 atoms): 47 to 72 s each on one H100.", "r²SCAN+rVV10 search for a lower electronic state in our DFT code, 6 runs (150 atoms): 384 to 1,775 s each on 16 vCPUs (AMD EPYC 9755).", "screened hybrid single point in our DFT code (150 atoms): 45 s on one H200.", "screened hybrid single point with a search for a lower electronic state in our DFT code, 5 runs (150 atoms): 62 to 176 s each on one H100.", "rev-vdW-DF2 single point in our DFT code (150 atoms): 45 s on 16 vCPUs (AMD EPYC).", "rev-vdW-DF2 relaxation with a search for a lower electronic state in our DFT code, 5 runs (150 atoms): 248 to 560 s each on 16 vCPUs (AMD EPYC 9755).", "r²SCAN+rVV10 spin–orbit single point in our DFT code (150 atoms): 15 s on one H200.", "r²SCAN+rVV10 spin–orbit single point with a search for a lower electronic state in our DFT code, 5 runs (150 atoms): 17 to 49 s each on one H100."]}